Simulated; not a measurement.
{"formula": "KMn3AlO8", "space_group": "Cm", "property": "band gap", "method": {"name": "HSE06, without phonons or spin–orbit coupling", "program": "dft", "known_error": "In our tests on 44 magnetic insulators of 3d metals, HSE06 missed the measured gap, mostly an edge of absorption, by 0.7 eV on average, and was usually too wide."}, "notes": ["Whether the gap is direct is judged in the zone of the magnetic cell, which is twice as large as the crystal's primitive cell and folds its bands.", "Excitations within a partly filled d shell can absorb light far below this gap.", "The remaining notes are on the crystal's structure and ground state.", "r²SCAN+U can choose the wrong magnetic order, or give one to a crystal that really has none."], "values": {"band_gap_eV": 3.3, "gap_type": "direct", "least_direct_gap_eV": 3.3, "sizes_of_the_largest_moments_within_atomic_spheres_μB": {"Mn": 2.62}}, "structure": {"cell": {"a": 13.647, "b": 2.872, "c": 9.711, "beta": 134.91}, "sites": [["K", "2a", 0, 0, 0], ["Mn", "2a", 0.1598, 0, 0.8254], ["Mn", "2a", 0.3375, 0, 0.48], ["Mn", "2a", 0.6707, 0, 0.5167], ["Al", "2a", 0.853, 0, 0.1866], ["O", "2a", 0.0467, 0, 0.3795], ["O", "2a", 0.3037, 0, 0.6457], ["O", "2a", 0.3353, 0, 0.2903], ["O", "2a", 0.3492, 0, 0.0504], ["O", "2a", 0.6547, 0, 0.9485], ["O", "2a", 0.6724, 0, 0.7108], ["O", "2a", 0.7034, 0, 0.354], ["O", "2a", 0.9608, 0, 0.6176]], "relaxed_in": "r²SCAN+U (U = 1.7 eV on Mn)", "starting_structure": "a guess, made by putting other elements into another crystal's structure, and relaxing or resizing it with learned potentials"}, "ground_state": {"method": "r²SCAN+U", "program": "dft", "energy_above_hull_meV_per_atom": 0, "band_gap_eV": 2.19, "magnetic_order": "antiferromagnetic"}, "run_times": {"this_property": ["HSE06 single point with band energies (26 atoms, 40 k-points, bands at 6 k-points, spin-polarised): 1.9 min on 16 vCPUs (Intel Xeon)."]}}